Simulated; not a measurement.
{"formula": "MgPd2Au", "space_group": "P4/mmm", "property": "Mössbauer parameters", "of": {"nucleus": "197Au"}, "method": {"name": "r²SCAN", "program": "dft", "known_error": "Those of linear gold(I) were 11 to 38% too small, and those of square-planar gold(III) up to 1.9 mm/s off, most of all where the measured one is near zero."}, "notes": ["Spin–orbit coupling is left out, which can move the gradients at and beside Au. In our tests it moved some heavy elements' by next to nothing, and Bi's in Bi₂Se₃ by over half."], "structure": {"cell": {"a": 4.065, "c": 3.828}, "sites": [["Mg", "1a", 0, 0, 0], ["Pd", "2e", 0, 0.5, 0.5], ["Au", "1c", 0.5, 0.5, 0]], "relaxed_in": "r²SCAN", "starting_structure": "a calculated one from the Alexandria database"}, "values": {"sites": {"Au": {"isomer_shift_mm_per_s": null, "quadrupole_splitting_mm_per_s": -1.09, "Vzz_1e21_V_per_m2": -10.2, "asymmetry": 0, "Vzz_axis": "along c"}}}, "ground_state": {"method": "r²SCAN", "program": "dft", "energy_above_hull_meV_per_atom": 0, "magnetic_order": "none"}, "notes_on_the_results": {"notes": ["The parameters are for atoms at rest. Velocities are for the γ ray of 77.3 keV. The splitting has the sign of eQVzz, for the ground level's tabulated quadrupole moment Q of +547 mb (Stone, IAEA, INDC(NDS)-0833, 2021).", "At Au the isomer shift comes out as +2.32 mm/s.", "By Löwdin's projections in the DFT code, Au's d orbitals hold 9.77 electrons, and dxy + dx²−y² − (dxz + dyz)/2 − dz² is +0.02, with z along the axis of Vzz. These counts move charge from anions to cations, so they compare only between sites with like neighbours, and to about 0.03 electron. A positive imbalance makes Vzz more positive, but uneven p orbitals, which aren't counted, often outweigh it.", "The isomer shift is against a source in Pt, from the density at the nucleus by a straight line that is fitted to the measured shifts of 12 sites. It misses those by nearly a fifth of their range, so the shift isn't given as a value."]}, "run_times": {"this_property": ["r²SCAN single point with electric field gradients (4 atoms, 15,680 k-points): 2.2 min on 4 vCPUs (Intel Xeon).", "r²SCAN single point with electric field gradients on a coarser k-mesh as a check (4 atoms, 5,880 k-points): 55 s on 4 vCPUs (Intel Xeon).", "r²SCAN single point (4 atoms, 3,072 k-points): 22 s on 4 vCPUs (AMD EPYC).", "Together these used 14 vCPU-minutes."]}}